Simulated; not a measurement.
{"formula": "Mg3Au4Zn4", "space_group": "Immm", "property": "orbital make-up of the electronic states", "method": {"name": "r²SCAN, with Löwdin's projections of the states", "program": "our DFT code", "known_error": "In our tests on 61 crystals, our DFT code and VASP agreed within 0.05 eV on a centre and 1 point on a share nine times in ten, but another choice of orbitals often changes a share by 10 to 60% of itself, and typically moves a centre by 0.1 eV, or by 0.3 for an early metal's d and 0.7 for a metal's p."}, "notes": ["Our DFT code projects the states on free atoms' orbitals, made orthogonal by Löwdin's method, and our own script averages over energy, so counts and shares are approximate.", "A shell's centre is the mean energy of the middle 80% of its filled states, over all its element's atoms, and its marks are the means around their 10% and 90% points. Its count includes its share of the bonds, so a formally empty shell has one too.", "In our tests against measurement (in arXiv:1505.05245 and arXiv:2007.11150), r²SCAN put the d states of Zn and Cd 1.6 to 3.2 eV too high.", "Energies are from the Fermi level, and states are counted down to −12 eV, or −17 for Zn 3d. A shell may have gaps between its marks, so its centre is a mean and needn't be a level. Weight in a distant band can pull a mark far out, and the centre too.", "Densities of states are of both spins, and are converged to about 5%, except beside narrow peaks and in dips. Those at the Fermi level are averaged over about 0.1 eV, so beside a steep edge they take in its tail.", "These states are calculated without spin–orbit coupling, which would split Au 5d."], "caution": "Some of these results are doubtful; see the notes after them.", "structure": {"cell": {"a": 3.275, "b": 7.545, "c": 15.707}, "sites": [["Mg", "2a", 0, 0, 0], ["Mg", "4j", 0.5, 0, 0.3955], ["Au", "4h", 0, 0.2083, 0.5], ["Au", "4i", 0, 0, 0.2528], ["Zn", "8l", 0, 0.3097, 0.3409]], "relaxed_in": "r²SCAN", "starting_structure": "a calculated one from the Alexandria database"}, "values": {"filled_shells": {"Au 5d": {"electrons_per_atom": 9.8, "centre_eV": -5.15, "lower_mark_eV": -6.5, "upper_mark_eV": -4.1}, "Zn 3d": {"electrons_per_atom": 10.0, "centre_eV": -7.56, "lower_mark_eV": -7.9, "upper_mark_eV": -6.8}}, "states_at_the_fermi_level_per_eV_per_atom": 0.32, "mean_states_per_eV_per_atom_in_ranges_from_the_fermi_level": {"−1.5 to 0 eV": 0.28, "−0.3 to 0 eV": 0.33, "0 to 0.3 eV": 0.29, "0 to 1.5 eV": 0.28}, "shares_at_the_fermi_level_percent": {"Au 5d": 5, "Zn 3d": 1, "the rest": 94}, "states_at_the_fermi_level_per_eV_per_atom_of_its_element": {"Au 5d": 0.046, "Zn 3d": 0.005}}, "ground_state": {"method": "r²SCAN", "program": "our DFT code", "energy_above_hull_meV_per_atom": 62, "magnetic_order": "none"}, "notes_on_the_results": {"notes": ["Within 1.5 eV of the Fermi level the density of states, per eV and atom and averaged over about 0.1 eV, is highest (0.33) at −0.15 eV. Within 1.5 eV of the Fermi level it is lowest (0.24) at +0.60 eV.", "The rest of the states lies in shells that aren't named, such as most elements' outer s, or in no orbital, as between the atoms. At the Fermi level it is so large that the named shells are a poor description. Most metals' empty p shells aren't projected on, so their neighbours' counts and shares take in part of that weight.", "The remaining notes are on the crystal's structure and ground state.", "The crystal's relaxation moved far from the starting structure."]}, "run_times": {"this_property": ["Our DFT code, r²SCAN single point with density of states (11 atoms, 11×11×11 k-mesh, 20×20×20 k-mesh for the density of states): 61 s on 16 vCPUs (AMD EPYC)."]}}